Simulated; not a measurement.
{"formula": "SiP2O7", "space_group": "P2_1/c", "property": "Seebeck coefficient against doping and temperature", "of": {"carriers": "holes"}, "method": {"name": "Boltzmann equation at a constant relaxation time, on r²SCAN's bands with spin–orbit coupling", "program": "The DFT code and BoltzTraP2 26.3.1", "known_error": "In our only tests with gaps over 1 eV in r²SCAN, on three oxides and TiCoSb, whose gaps reach 2.2 eV, it fell short of all 14 measured coefficients, typically by a third."}, "notes": ["BoltzTraP2 interpolated the bands from 91 k-points that symmetry leaves distinct, and misses further points near the edges by about 1 meV.", "Each mass is that of one parabolic band with as many holes and the same conductivity or Seebeck coefficient.", "While one sign of carrier conducts, the coefficient depends on how the relaxation time changes with energy, and not on its length. The second set of values has scattering in proportion to the density of states, which in doped crystals missed measurements by more, nearly always falling short, and sometimes had the wrong sign.", "The highest power factor is sought among the dopings of 10¹⁷ to 10²¹ per cm³ that give the coefficient the carriers' own sign, and leave the Fermi level within 0.5 eV of the gap.", "Doping only moves the Fermi level in the static crystal's bands, which is crude at 10²¹ per cm³. Phonon drag and polarons are left out, and whether the crystal can be so doped or so heated isn't calculated.", "The remaining notes are on the crystal's structure and ground state.", "The gap in r²SCAN is typically 20 to 30% too narrow, by our tests."], "caution": "Some of these results are doubtful; see the notes after them.", "structure": {"cell": {"a": 4.729, "b": 12.032, "c": 9.08, "beta": 122.56}, "sites": [["Si", "4e", 0.0681, 0.1494, 0.3467], ["P", "4e", 0.3307, 0.6974, 0.5525], ["P", "4e", 0.5051, 0.5182, 0.804], ["O", "4e", 0.046, 0.7372, 0.5697], ["O", "4e", 0.1805, 0.0361, 0.2621], ["O", "4e", 0.2187, 0.5646, 0.1421], ["O", "4e", 0.2433, 0.6874, 0.3672], ["O", "4e", 0.3516, 0.2363, 0.3359], ["O", "4e", 0.3876, 0.1108, 0.5631], ["O", "4e", 0.4169, 0.5731, 0.6256]], "relaxed_in": "r²SCAN", "starting_structure": "a measured one from the Crystallography Open Database"}, "values": {"net_doping_per_cm3": [1e+18, 1e+19, 1e+20, 1e+21], "seebeck_coefficient_microvolt_per_K": {"300 K": [744, 545, 346, 141], "600 K": [769, 571, 372, 166], "900 K": [792, 594, 395, 193]}, "seebeck_coefficient_with_scattering_by_density_of_states_microvolt_per_K": {"300 K": [748, 550, 352, 151], "600 K": [770, 571, 372, 165], "900 K": [785, 587, 388, 184]}, "seebeck_coefficient_by_axis_microvolt_per_K": {"best conducting": {"300 K": [748, 549, 350, 143], "600 K": [767, 568, 369, 162], "900 K": [784, 585, 386, 182]}, "second": {"300 K": [700, 501, 302, 102], "600 K": [785, 586, 389, 202], "900 K": [860, 662, 464, 276]}, "third": {"300 K": [703, 505, 308, 131], "600 K": [818, 620, 423, 238], "900 K": [882, 684, 486, 293]}}, "conductivity_over_relaxation_time_1e18_per_ohm_m_s": {"300 K": [0.0033, 0.033, 0.33, 3.1], "600 K": [0.0024, 0.024, 0.23, 2.1], "900 K": [0.0017, 0.017, 0.17, 1.5]}, "conductivity_over_relaxation_time_by_axis_1e18_per_ohm_m_s": {"best conducting": {"300 K": [0.0092, 0.092, 0.91, 8.6], "600 K": [0.0065, 0.065, 0.65, 5.9], "900 K": [0.0046, 0.046, 0.45, 4.0]}, "second": {"300 K": [0.00047, 0.0047, 0.045, 0.33], "600 K": [0.00028, 0.0028, 0.028, 0.25], "900 K": [0.00025, 0.0025, 0.025, 0.24]}, "third": {"300 K": [0.00033, 0.0032, 0.031, 0.22], "600 K": [0.00024, 0.0024, 0.023, 0.22], "900 K": [0.00024, 0.0024, 0.024, 0.24]}}, "fermi_level_below_the_valence_band_top_eV": {"300 K": [-0.18, -0.12, -0.06, 0.02], "600 K": [-0.39, -0.27, -0.15, -0.02], "900 K": [-0.62, -0.44, -0.26, -0.07]}, "conductivity_mass_in_electron_masses": {"300 K": [8.5, 8.5, 8.5, 9.2], "600 K": [12, 12, 12, 13], "900 K": [17, 17, 17, 19]}, "seebeck_mass_in_electron_masses": {"300 K": [7.0, 6.9, 6.8, 5.6], "600 K": [4.2, 4.2, 4.2, 3.5], "900 K": [3.4, 3.4, 3.3, 3.0]}, "highest_power_factor_over_relaxation_time_1e10_W_per_m_K2_s": {"300 K": 6.7, "600 K": 6.1, "900 K": 5.6}, "doping_at_that_power_factor_per_cm3": {"300 K": 6e+20, "600 K": 7e+20, "900 K": 9e+20}, "seebeck_coefficient_at_that_power_factor_microvolt_per_K": {"300 K": 191, "600 K": 198, "900 K": 200}, "gap_of_these_bands_eV": 7.0}, "ground_state": {"method": "r²SCAN", "program": "dft", "energy_above_hull_meV_per_atom": 0, "magnetic_order": "none"}, "notes_on_the_results": {"notes": ["The holes are so heavy that they may hop rather than move in bands, which the calculation assumes.", "The bands have a gap of 7.00 eV, against a gap of 7.00 eV without spin–orbit coupling.", "Within 0.3 eV of their top, the valence bands have maxima at Γ (one valley), at the zone-boundary point k = (0, 0.5, 0) (one valley, 0.01 eV lower) and at a point near k = (0.36, 0, −0.27) (2 valleys, 0.27 eV lower). Here k is in the reciprocal axes of the conventional cell. Valleys with a barrier of under 15 meV between them count as one.", "The values without an axis are for grains of all orientations side by side. In so low a symmetry the axes are the conductivity's principal ones, which are found anew at each doping and temperature. It can conduct under 5% as well along the second and along the third as it does at best, so the coefficient there is of little use."]}, "run_times": {"this_property": ["r²SCAN+SOC single point with band energies, 3 runs (40 atoms, 24 k-points): from 3.3 min (bands at 14 k-points) to 21 min (bands at 69 k-points) on 16 vCPUs (Intel Xeon), summing to 36 min.", "BoltzTraP2, band interpolation and Boltzmann transport (40 atoms, 21 bands, 91 irreducible k-points): 9 s on 4 vCPUs (AMD EPYC).", "BoltzTraP2, band interpolation and search for valleys (40 atoms, 21 bands, 91 irreducible k-points): 4 s on 4 vCPUs (AMD EPYC).", "Together these used 9.7 vCPU-hours."]}}